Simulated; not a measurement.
{"formula": "MgCdGe2P4", "space_group": "I-4", "property": "Raman spectrum", "method": {"name": "harmonic modes at Γ, from force constants, Born charges and Raman tensors by perturbation theory in r²SCAN, with Placzek's formula for a powder's areas at 532 nm and 300 K, off resonance", "program": "The DFT code, with our own scripts for the modes, their symmetries and their areas", "known_error": "In our tests on 40 insulators, half of 110 measured Raman lines were met within 1.4%, and nine in ten within 7%; the line of largest area was the one that is measured strongest in 8 of 10 crystals (whose spectra we took from memory), and no efficiency was set against a measured one."}, "notes": ["Strongest means of largest area. Widths aren't calculated, and a narrow line may stand taller.", "Only a few kinds of bond are examined in naming a mode's motion, so it may also stretch others.", "The remaining notes are on the crystal's structure and ground state.", "The gap in r²SCAN is typically 20 to 30% too narrow, by our tests."], "caution": "Some of these results are doubtful; see the notes after them.", "values": {"lines_allowed_by_symmetry": 15, "strongest_line_cm-1": 314, "strongest_line_percent_of_area": 27, "strongest_line_efficiency_1e-9_per_cm_per_sr": 1100, "total_efficiency_1e-9_per_cm_per_sr": 3900, "lines": [{"frequency_cm-1": 83, "symmetry": "E", "area_percent_of_strongest": 16, "kinetic_energy_and_motion": "Cd 48%, P 24%, Ge 18%"}, {"frequency_cm-1": 88, "symmetry": "B", "area_percent_of_strongest": 16, "kinetic_energy_and_motion": "Cd 60%, Ge 30%"}, {"frequency_cm-1": 140, "symmetry": "E", "area_percent_of_strongest": 92, "kinetic_energy_and_motion": "Ge 61%, P 24%"}, {"frequency_cm-1": 146, "symmetry": "B", "area_percent_of_strongest": 14, "kinetic_energy_and_motion": "Mg 41%, Ge 37%, P 22%"}, {"frequency_cm-1": 215, "symmetry": "E", "area_percent_of_strongest": 37, "kinetic_energy_and_motion": "Ge 33%, P 30%, Mg 22%"}, {"frequency_cm-1": 241, "symmetry": "B", "area_percent_of_strongest": 5, "kinetic_energy_and_motion": "Ge 60%, P 19%"}, {"frequency_cm-1": 289, "symmetry": "A", "area_percent_of_strongest": 3, "kinetic_energy_and_motion": "P 100%"}, {"frequency_cm-1": 314, "symmetry": "A", "area_percent_of_strongest": 100, "kinetic_energy_and_motion": "P 100%"}, {"frequency_cm-1": 315, "symmetry": "E", "area_percent_of_strongest": 4, "kinetic_energy_and_motion": "P 56%, Mg 25%, Ge 16%"}, {"frequency_cm-1": 315, "symmetry": "B", "area_percent_of_strongest": 7, "kinetic_energy_and_motion": "P 60%, Mg 23%"}, {"frequency_cm-1": 348, "symmetry": "A", "area_percent_of_strongest": 2, "kinetic_energy_and_motion": "P 100%; stretches Ge–P"}, {"frequency_cm-1": 366, "symmetry": "E", "area_percent_of_strongest": 25, "kinetic_energy_and_motion": "P 69%, Ge 20%; stretches Ge–P"}, {"frequency_cm-1": 375, "symmetry": "E", "area_percent_of_strongest": 17, "kinetic_energy_and_motion": "P 67%, Mg 17%, Ge 16%; stretches Ge–P"}, {"frequency_cm-1": 382, "symmetry": "B", "area_percent_of_strongest": 18, "kinetic_energy_and_motion": "P 80%, Ge 18%; stretches Ge–P"}, {"frequency_cm-1": 384, "symmetry": "B", "area_percent_of_strongest": 8, "kinetic_energy_and_motion": "P 79%, Mg 17%; stretches Ge–P"}], "optical_modes_by_where_symmetry_allows_them": {"Raman": "3A", "Raman and infrared": "6B + 6E"}, "mean_electronic_permittivity": 9.5}, "structure": {"cell": {"a": 5.76, "c": 10.725}, "sites": [["Mg", "2a", 0, 0, 0], ["Cd", "2c", 0, 0.5, 0.25], ["Ge", "2b", 0, 0, 0.5], ["Ge", "2d", 0, 0.5, 0.75], ["P", "8g", 0.218, 0.2529, 0.6233]], "relaxed_in": "r²SCAN", "starting_structure": "a calculated one from the Open Quantum Materials Database"}, "ground_state": {"method": "r²SCAN", "program": "dft", "energy_above_hull_meV_per_atom": 0, "magnetic_order": "none"}, "notes_on_the_results": {"notes": ["The line at 140 cm⁻¹ is 92% as strong as the strongest, so a small error could make them change places.", "In the vibration at 314 cm⁻¹, with the largest move of an atom taken as 0.1 Å, the first-order changes of length include +0.05 to +0.06 Å for Ge–P (2.33 Å long), −0.07 Å for Mg–P (2.53 Å long) and −0.06 Å for Cd–P (2.57 Å long).", "For the three strongest lines, the sites with at least 15% of the kinetic energy are: P (100%) in the A line at 314 cm⁻¹; Ge2 (45%), P (24%) and Ge1 (15%) in the E line at 140 cm⁻¹; P (30%), Ge1 (23%) and Mg (22%) in the E line at 215 cm⁻¹. An element's sites are numbered in the structure's order.", "With a least direct gap of only 1.79 eV in r²SCAN, the Raman strengths are rough, and in our test a gap of 1.2 eV gave ZnO the wrong strongest line. They grow fast as a gap narrows, so any error in the gap shows in them, and a laser of 2.33 eV that is near the real gap, or above it, gives other strengths, by resonance.", "Polar modes are given at their transverse frequencies, with only the Raman area that is scattered within about 15 cm⁻¹ of those. Their longitudinal and oblique waves scatter at other frequencies, up to 404 cm⁻¹, and are left out of the lines, the total and the shares.", "A separate calculation of its harmonic spectrum, by frozen waves, found no imaginary mode at its own wavevectors."]}, "run_times": {"this_property": ["r²SCAN DFPT Γ-point phonons, permittivity and Born charges with their ground state (8 atoms, 5×5×5 k-mesh, further k-points of its own for the field's response): 35 s on 16 vCPUs (AMD EPYC).", "r²SCAN DFPT Raman tensors and χ⁽²⁾ with their ground state (8 atoms, 4×4×4 k-mesh, 9×9×9 k-mesh for the density and further k-points of its own for the field's response): 3.3 min on 16 vCPUs (AMD EPYC).", "Together these used 62 vCPU-minutes."]}}